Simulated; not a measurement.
{"formula": "BaSr7MnTi7O24", "space_group": "R3m", "property": "relaxed structure and formation energy", "method": {"name": "r²SCAN+U (U = 1.7 eV on Mn and 1.4 eV on Ti)", "program": "dft", "known_error": "On oxides and halides with a U in our tests, it missed measured formation enthalpies by 0.03 eV per atom and volumes by 1% on average. Its competing phases and elements may have used any of our builds. Put on one zero, their energies agreed within 0.13 meV per atom in nine of ten, but about one magnetic run in fifty ended in another state."}, "notes": ["A learned potential took the relaxation's first steps, and DFT finished it. No distortion of lower symmetry was looked for, except any that an order of spins or orbitals brings, so the crystal may be unstable against one.", "The hull is built from a list of measured and predicted phases of these elements, in the same method. Most of those were relaxed by a learned potential and then loosely by DFT, which in a few left the potential's cell as it was.", "The energies of the metals with a U, and of O₂, F₂ and Cl₂, each have a shift that is fitted to measured formation enthalpies.", "A label such as Sr1 counts that element's sites, in the structure's order.", "The formation energy is relative to bcc Ba, fcc Sr (ferromagnetic in r²SCAN, unlike the real metal; the moments lower that metal by about 8 meV per Sr atom), Mn's fitted energy, Ti's fitted energy and O₂'s fitted energy.", "Our list of phases has no other structure of this formula, so none was compared.", "The relaxed crystal is itself among the listed phases, one from the Materials Project.", "In our tests on oxides, the gap in r²SCAN with a U missed measured ones by 0.5 eV on average, and was about as often too wide as too narrow.", "r²SCAN+U can choose the wrong magnetic order, or give one to a crystal that really has none."], "structure": {"cell": {"a": 11.054, "c": 13.536}, "sites": [["Ba", "3a", 0, 0, -0.0001], ["Sr", "3a", 0, 0, 0.4972], ["Sr", "9b", 0.1657, 0.8343, 0.3312], ["Sr", "9b", 0.168, 0.832, 0.8323], ["Mn", "3a", 0, 0, 0.2493], ["Ti", "3a", 0, 0, 0.7475], ["Ti", "9b", 0.1659, 0.8341, 0.5815], ["Ti", "9b", 0.168, 0.832, 0.0818], ["O", "9b", 0.0831, 0.9169, 0.6643], ["O", "9b", 0.083, 0.917, 0.1693], ["O", "9b", 0.2488, 0.7512, 0.4966], ["O", "9b", 0.2517, 0.7483, 0.9982], ["O", "18c", 0.0004, 0.2534, 0.9988], ["O", "18c", 0.0847, 0.4176, 0.1651]], "relaxed_in": "r²SCAN+U (U = 1.7 eV on Mn and 1.4 eV on Ti)", "before_relaxation": {"source": "a calculated one from the Materials Project", "space_group": "R3m", "cell": {"a": 11.163, "c": 13.666}, "sites": [["Ba", "3a", 0, 0, 0], ["Sr", "3a", 0, 0, 0.4972], ["Sr", "9b", 0.1657, 0.8343, 0.3315], ["Sr", "9b", 0.1676, 0.8324, 0.8325], ["Mn", "3a", 0, 0, 0.2497], ["Ti", "3a", 0, 0, 0.7474], ["Ti", "9b", 0.1658, 0.8342, 0.5816], ["Ti", "9b", 0.1677, 0.8323, 0.0822], ["O", "9b", 0.0832, 0.9168, 0.6646], ["O", "9b", 0.0838, 0.9162, 0.1691], ["O", "9b", 0.2486, 0.7514, 0.4963], ["O", "9b", 0.2513, 0.7487, 0.9981], ["O", "18c", 0.0003, 0.2539, 0.9988], ["O", "18c", 0.0843, 0.4174, 0.1652]]}}, "values": {"formation_energy_eV_per_atom": -3.336, "energy_above_hull_meV_per_atom": 9, "band_gap_eV": 2.1, "density_g_per_cm3": 5.3, "volume_Å3_per_atom": 11.94, "magnetic_order": "antiferromagnetic", "kind_of_order_is_decided_in_this_method": true, "net_moment_μB_per_formula_unit": 0.0, "dimensions_of_bonding": 3, "is_polar": true, "nearest_neighbours_Å": {"Mn–O": 1.92, "Ti–O": 1.94, "Sr–O": 2.7, "Ba–O": 2.79}, "neighbours": {"Ba": "12 O (3 at 2.79, 6 at 2.80 and 3 at 2.81 Å) [BaO₁₂ cuboctahedron]", "Sr1, Sr2 and Sr3": "12 O at 2.70 to 2.80 Å [SrO₁₂ cuboctahedron]", "Mn": "6 O at 1.92 Å [MnO₆ octahedron]", "Ti1, Ti2 and Ti3": "6 O at 1.94 to 2.01 Å [TiO₆ octahedron]", "O1 and O6": "2 Ti at 1.94 to 1.95 Å (180° apart) and 4 Sr at 2.75 to 2.80 Å", "O2": "1 Mn at 1.92 Å, 1 Ti at 2.01 Å (Mn–O–Ti 178°), 3 Sr (1 at 2.70 and 2 at 2.74 Å) and 1 Ba at 2.79 Å", "O3 and O5": "2 Ti at 1.96 to 1.97 Å (179° apart), 3 Sr at 2.73 to 2.78 Å and 1 Ba at 2.80 to 2.81 Å", "O4": "1 Mn at 1.92 Å, 1 Ti at 1.96 Å (Mn–O–Ti 180°) and 4 Sr (1 at 2.73, 2 at 2.75 and 1 at 2.76 Å)"}, "shortest_distances_of_other_pairs_Å": {"Sr–Ti": 3.35, "Sr–Mn": 3.36, "Ba–Mn": 3.38, "Ba–Ti": 3.4, "Ba–Sr": 3.88, "Mn–Ti": 3.88, "Sr–Sr": 3.88, "Ti–Ti": 3.89}, "lowest_mixture_of_other_formulas": [{"formula": "SrTiO3", "space_group": "I4/mcm", "share_of_atoms": 0.781, "formation_energy_eV_per_atom": -3.459, "structure_is_from": "the Materials Project"}, {"formula": "Ba4Mn3TiO12", "space_group": "R-3m", "share_of_atoms": 0.125, "formation_energy_eV_per_atom": -2.769, "structure_is_by_analogy": true}, {"formula": "Sr3MnTi2O9", "space_group": "P-3m1", "share_of_atoms": 0.094, "formation_energy_eV_per_atom": -3.16, "structure_is_from": "Alexandria"}], "energy_above_that_mixture_meV_per_atom": 9}, "notes_on_the_results": {"notes": ["Through its 12 O, Ba shares faces with 6 Sr, 1 Mn and 7 Ti, and corners with 12 Sr. Through its 12 O, Sr1 shares faces with 6 Sr, 1 Mn and 7 Ti, and corners with 12 Sr. Through its 12 O, Sr2 shares faces with 6 Sr, 1 Mn and 7 Ti, and corners with 4 Ba and 8 Sr. Through its 12 O, Sr3 shares faces with 2 Ba, 4 Sr, 1 Mn and 7 Ti, and corners with 12 Sr. Through its 6 O, Mn shares faces with 1 Ba and 7 Sr, and corners with 6 Ti. Through their 6 O, Ti1 and Ti2 each share faces with 1 Ba and 7 Sr, and corners with 6 Ti (Ti–O–Ti 179 to 180°). Through its 6 O, Ti3 shares faces with 1 Ba and 7 Sr, and corners with 2 Mn and 4 Ti (Ti–O–Ti 179 to 180°).", "Occupations of the d shells' natural orbitals, out of 1 for each spin, with U = 1.7 eV on Mn and 1.4 eV on Ti: Mn, majority 0.99 × 3, 0.47 × 2 and minority 0.31 × 2, 0.14 × 3; Ti1, 0.29 × 2, 0.18 × 3 in both spins; Ti2, 0.29 × 2, 0.18 × 3 in both spins; Ti3, 0.30, 0.28, 0.19 × 2, 0.18 in both spins.", "Whether the band gap is direct is left open, since the calculated cell, of 80 atoms, is nearly 16 copies of a smaller one, whose bands it folds together."]}, "run_times": {"relaxation_and_ground_state": ["The learned potential PET-OMat, first guess at the structure, which DFT may not use (40 atoms): 11 s on 4 vCPUs (AMD EPYC).", "r²SCAN+U single point, 8 runs (spin-polarised): from 15 s (40 atoms, 3×3×3 k-mesh, light settings) to 1.7 min (80 atoms, 50 k-points) on 16 vCPUs (AMD EPYC), summing to 5.3 min.", "r²SCAN+U single point (40 atoms, 16 k-points, spin-polarised, light settings): 38 s on 4 vCPUs (AMD EPYC).", "r²SCAN+U relaxation (40 atoms, 3×3×3 k-mesh, spin-polarised, 5 steps): 36 s on 16 vCPUs (AMD EPYC).", "r²SCAN+U single point (40 atoms, 3×3×3 k-mesh, light settings): 28 s on 4 vCPUs (AMD EPYC).", "r²SCAN+U single point with band energies, 2 runs (80 atoms, 50 k-points, spin-polarised): 1.9 min (bands at 3 k-points) and 2.3 min (bands at 13 k-points) on 16 vCPUs (AMD EPYC).", "Together these used 2.8 vCPU-hours."]}}